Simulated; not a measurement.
{"formula": "Ni3RuGa4", "space_group": "P4/mmm", "property": "Mössbauer parameters", "of": {"nucleus": "99Ru"}, "method": {"name": "r²SCAN", "program": "dft", "known_error": "In our tests its isomer shifts missed 11 measured ones by 0.06 mm/s on average, of a range of 1.9."}, "notes": ["The parameters are for atoms at rest. Velocities are for the γ ray of 89.4 keV. The coupling is eQVzz, for the excited level's tabulated quadrupole moment Q of +231 mb (Stone, IAEA, INDC(NDS)-0833, 2021).", "The isomer shift is against Ru metal, from the density at the nucleus by a straight line that is fitted to the measured shifts of 11 sites. Four of those are complex ions, which we calculated in salts of our own choice. We haven't compared this nucleus's calculated couplings with measured ones."], "structure": {"cell": {"a": 2.995, "c": 11.033}, "sites": [["Ni", "1a", 0, 0, 0], ["Ni", "2g", 0, 0, 0.2407], ["Ru", "1b", 0, 0, 0.5], ["Ga", "2h", 0.5, 0.5, 0.122], ["Ga", "2h", 0.5, 0.5, 0.3695]], "relaxed_in": "r²SCAN", "starting_structure": "a calculated one from the Alexandria database"}, "values": {"sites": {"Ru": {"isomer_shift_mm_per_s": -0.59, "quadrupole_coupling_mm_per_s": 0.27, "Vzz_1e21_V_per_m2": 3.52, "asymmetry": 0, "Vzz_axis": "along c (towards a neighbouring Ni)"}}}, "ground_state": {"method": "r²SCAN", "program": "dft", "energy_above_hull_meV_per_atom": 44, "magnetic_order": "none"}, "notes_on_the_results": {"notes": ["By Löwdin's projections, Ru's d orbitals hold 7.60 electrons, and dxy + dx²−y² − (dxz + dyz)/2 − dz² is −0.03, with z along the axis of Vzz. These counts move charge from anions to cations, so they compare only between sites with like neighbours, and to about 0.03 electron. A positive imbalance makes Vzz more positive, but uneven p orbitals, which aren't counted, often outweigh it."]}, "run_times": {"this_property": ["r²SCAN single point with electric field gradients (8 atoms, 3,920 k-points): 17 s on 16 vCPUs (AMD EPYC).", "r²SCAN single point with electric field gradients (8 atoms, 1,800 k-points): 27 s on 4 vCPUs (AMD EPYC).", "r²SCAN single point (8 atoms, 864 k-points): 22 s on 4 vCPUs (AMD EPYC).", "Together these used 7.8 vCPU-minutes."]}}